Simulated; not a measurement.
{"formula": "CuAs2O6", "space_group": "P4_2/mnm", "property": "a calculation that gave no result", "of": {"calculation": "magnetocrystalline anisotropy", "settings": {"functional": "r2SCAN", "self-consistent": false}}, "method": {"name": "magnetocrystalline anisotropy, for the crystal as relaxed in r²SCAN+U (U = 3 eV on Cu)", "program": "dft"}, "notes": ["The remaining notes are on the crystal's structure and ground state.", "In our tests on ten oxides and oxychlorides of divalent Cu, the gap in r²SCAN with a U missed measured ones by 0.4 eV on average, and was from 1.0 too narrow to 0.4 too wide.", "r²SCAN+U can choose the wrong magnetic order, or give one to a crystal that really has none."], "caution": "The crystal's structure or ground state is in some doubt; see the notes after the results.", "structure": {"cell": {"a": 4.391, "c": 8.757}, "sites": [["Cu", "2a", 0, 0, 0], ["As", "4e", 0, 0, 0.3314], ["O", "4f", 0.3152, 0.3152, 0], ["O", "8j", 0.2942, 0.2942, 0.3205]], "relaxed_in": "r²SCAN+U (U = 3 eV on Cu)", "starting_structure": "a guess, made by putting other elements into another crystal's structure, and relaxing or resizing it with learned potentials"}, "ground_state": {"method": "r²SCAN+U", "program": "dft", "energy_above_hull_meV_per_atom": 101, "magnetic_order": "antiferromagnetic"}, "notes_on_the_results": {"notes": ["The anisotropy is not settled, since r²SCAN loses the gap that the crystal has in its ground state; and since the spins' response to spin–orbit coupling could not be solved in second variation. The finest k-mesh has 108 points, with a smearing of 0.1 eV.", "The remaining notes are on the crystal's structure and ground state.", "The crystal lies 101 meV per atom above another structure of this formula, one from Alexandria in space group C2/m."]}, "run_times": {"this_calculation": ["r²SCAN single point with force-theorem magnetic anisotropy, stopped by an error (36 atoms, 54 k-points, spin-polarised): 2.7 min on 16 vCPUs (Intel Xeon).", "r²SCAN single point, 2 runs (36 atoms, spin-polarised): 51 s (54 k-points) and 82 s (108 k-points) on 16 vCPUs (Intel Xeon).", "pymatgen, Ewald sums of magnetic dipoles: 1 s on 4 vCPUs (AMD EPYC).", "Together these used 78 vCPU-minutes."]}}